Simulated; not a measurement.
{"formula": "ZrNiZn", "space_group": "P-62m", "property": "relaxed structure and formation energy", "method": {"name": "r²SCAN", "program": "dft", "known_error": "On alloys and other crystals with few anions or none in our tests, it missed measured formation enthalpies by 0.05 eV per atom and volumes by 1.5% on average. Its competing phases and elements may have used any of our builds. Put on one zero, their energies agreed within 0.13 meV per atom in nine of ten, but about one magnetic run in fifty ended in another state."}, "notes": ["A learned potential took the relaxation's first steps, and DFT finished it. No distortion of lower symmetry was looked for, except any that an order of spins or orbitals brings, so the crystal may be unstable against one.", "The hull is built from a list of measured and predicted phases of these elements, in the same method. Most of those were relaxed by a learned potential and then loosely by DFT, which in a few left the potential's cell as it was.", "In our tests the cohesive energies of 22 transition metals missed by 0.4 eV per atom on average, and a compound carries its elements' errors in proportion.", "The states at the Fermi level are averaged over about 0.1 eV.", "A label such as Ni1 counts that element's sites, in the structure's order.", "The formation energy is relative to ω-Zr (lower in r²SCAN than its usual form), ferromagnetic fcc Ni and hcp Zn.", "Our list of phases has no other structure of this formula, so none was compared."], "structure": {"cell": {"a": 6.837, "c": 3.423}, "sites": [["Zr", "3f", 0.4064, 0, 0], ["Ni", "1a", 0, 0, 0], ["Ni", "2d", "1/3", "2/3", 0.5], ["Zn", "3g", 0.7439, 0, 0.5]], "relaxed_in": "r²SCAN", "before_relaxation": {"source": "a calculated one from the Open Quantum Materials Database", "space_group": "P-62m", "cell": {"a": 6.867, "c": 3.471}, "sites": [["Zr", "3f", 0.4056, 0, 0], ["Ni", "1a", 0, 0, 0], ["Ni", "2d", "1/3", "2/3", 0.5], ["Zn", "3g", 0.7433, 0, 0.5]]}}, "values": {"formation_energy_eV_per_atom": -0.448, "energy_above_hull_meV_per_atom": 0, "cohesive_energy_eV_per_atom": 4.39, "band_gap_eV": 0.0, "states_at_fermi_level_per_eV_per_atom": 0.65, "unenhanced_sommerfeld_coefficient_mJ_per_K2_per_mol_of_atoms": 1.54, "density_g_per_cm3": 7.74, "volume_Å3_per_atom": 15.4, "magnetic_order": "none", "dimensions_of_bonding": 3, "is_polar": false, "nearest_neighbours_Å": {"Ni–Zn": 2.45, "Zr–Ni": 2.69}, "neighbours": {"Zr": "5 Ni (4 at 2.69 and 1 at 2.78 Å), 6 Zn (2 at 2.87 and 4 at 2.98 Å) and 2 Zr at 3.42 Å", "Ni1": "6 Zn at 2.45 Å and 3 Zr at 2.78 Å", "Ni2": "3 Zn at 2.58 Å and 6 Zr at 2.69 Å", "Zn": "4 Ni (2 at 2.45 and 2 at 2.58 Å) and 6 Zr (2 at 2.87 and 4 at 2.98 Å)"}, "shortest_distances_of_other_pairs_Å": {"Zn–Zn": 3.03, "Ni–Ni": 3.42}, "lowest_mixture_of_other_formulas": [{"formula": "Zr2Ni2Zn3", "space_group": "C2/m", "share_of_atoms": 0.583, "formation_energy_eV_per_atom": -0.417, "structure_is_by_analogy": true}, {"formula": "Zr2Ni2Zn", "space_group": "P4/mbm", "share_of_atoms": 0.417, "formation_energy_eV_per_atom": -0.44, "structure_is_from": "OQMD"}], "energy_above_that_mixture_meV_per_atom": -22}, "notes_on_the_results": {"notes": ["The relaxed crystal is itself among the listed phases, one from OQMD.", "No lower state came from starting with parallel or opposed spins."]}, "run_times": {"relaxation_and_ground_state": ["The learned potential PET-OMat, first guess at the structure, which DFT may not use (9 atoms): 8 s on 4 vCPUs (AMD EPYC).", "r²SCAN single point, 9 runs (9 atoms): from 8 s (250 k-points, light settings) to 23 s (250 k-points, spin-polarised, light settings) on 4 vCPUs (AMD EPYC), summing to 2.7 min.", "r²SCAN single point, 3 runs (18 atoms, spin-polarised, light settings): from 13 s (5×5×5 k-mesh) to 32 s (180 k-points) on 16 vCPUs (AMD EPYC), summing to 74 s.", "r²SCAN relaxation (9 atoms, 396 k-points, 5 steps): 24 s on 4 vCPUs (AMD EPYC).", "r²SCAN single point with band energies (9 atoms, 432 k-points, bands at 158 k-points): 13 s on 16 vCPUs (AMD EPYC).", "Together these used 36 vCPU-minutes."]}}